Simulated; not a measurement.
{"formula": "Pd3PtS4", "space_group": "P4_2/m", "property": "refractive index and optical absorption", "method": {"name": "r²SCAN by independent particles, moved to HSE06's gap, without excitons, local fields, phonons or spin–orbit coupling", "program": "dft", "known_error": "In our tests on 54 crystals with direct gaps over 1.2 eV, it missed the refractive index measured below the gap by 3% on average, while Abbe numbers were about a quarter too high, and absorption near the edge was often only half the measured."}, "notes": ["The onsets share the error of HSE06's gap. In our tests on nine compounds of Pd, Pt or Ir without moments, none an oxide, fluoride or chloride, HSE06 missed the measured gap by 0.3 eV on average, either way.", "The remaining notes are on the crystal's structure and ground state.", "The ground state's two gaps alone don't show whether spin–orbit coupling has inverted the bands.", "With spin–orbit coupling a gap in r²SCAN is usually too narrow, unless the bands are inverted, so it needn't be nearer the real one than the gap without."], "caution": "Some of these results are doubtful; see the notes after them.", "values": {"refractive_index_at_long_wavelengths": 3.87, "electronic_permittivity": 15.0, "refractive_index_at_589_nm": 4.63, "refractive_index_at_589_nm_by_polarisation": {"across c": 4.67, "along c": 4.55}, "birefringence_at_long_wavelengths": 0.324, "birefringence_at_589_nm": 0.116, "abbe_number": null, "onset_of_direct_absorption_at_1_per_μm_eV": 1.28, "onset_above_band_gap_eV": 0.41, "onset_of_direct_absorption_at_10_per_μm_eV": 1.66, "direct_absorption_at_589_nm_per_μm": 28, "efficiency_of_an_ideal_solar_cell_0.5_μm_thick_by_direct_absorption_percent": 20.0}, "structure": {"cell": {"a": 6.455, "c": 6.647}, "sites": [["Pd", "2c", 0, 0.5, 0], ["Pd", "4j", 0.47, 0.2549, 0], ["Pt", "2e", 0, 0, 0.25], ["S", "8k", 0.1925, 0.3057, 0.2285]], "relaxed_in": "r²SCAN", "starting_structure": "a calculated one, made by putting other elements into a structure from the Materials Project or the Crystallography Open Database and relaxing it with the learned potential PET-OMat"}, "ground_state": {"method": "r²SCAN", "program": "dft", "energy_above_hull_meV_per_atom": 4, "magnetic_order": "none"}, "notes_on_the_results": {"notes": ["Every transition is moved up by 0.69 eV, which makes the least direct gap 0.87 eV, as in HSE06. That is also its band gap.", "The transition across r²SCAN's least direct gap, at Γ, is forbidden or nearly so: its Kane energy 2|p|²/m is under 0.01 eV. The first transition at that point whose mean Kane energy is 1 eV or more lies 2.34 eV higher.", "Direct absorption that is under 1 per μm, but can still matter in a thick piece, begins at the least direct gap of 0.87 eV.", "The polarisations' onsets lie close together: their spread, from where one reaches 1 per μm to where all do, is 0.07 eV.", "Up to 8 eV, the mean ε₂, smoothed, has a peak of 17 at 2.5 eV.", "Light of 589 nm lies above the direct gap, so the index there is the real part of a complex one, which we haven't tested and which can change fast with the wavelength. The mean index doesn't rise from 656 nm to 486, where it is 4.98 and 4.24, so it has no Abbe number.", "Sunlight (AM1.5G) offers 52.1 mA/cm² above the band gap of 0.87 eV, of which a film 500 nm thick on a mirror, with no reflection at its front, absorbs 37.7. With only the radiative loss of a perfect absorber with that gap, a film's efficiency would be 20.0%. That is as uncertain as the absorption near the edge.", "The shift exceeds the gap that it corrects, so the strength of the absorption near the edge is uncertain. If p, d or f levels of Pt form a band edge, spin–orbit coupling mixes them, which can brighten a weak or forbidden transition, though not one that parity forbids.", "Spin–orbit coupling, which is left out, narrows the least direct gap by 0.11 eV, and may move the onsets by as much.", "The remaining notes are on the crystal's structure and ground state.", "In r²SCAN, a gap as narrow as this crystal's is often half the real one, or less."]}, "run_times": {"this_property": ["HSE06 single point with band energies, 2 runs (16 atoms, 54 k-points): 42 s (bands at 3 k-points) and 43 s (bands at 6 k-points) on 16 vCPUs (AMD EPYC).", "HSE06 single point (16 atoms, 54 k-points): 54 s on 16 vCPUs (AMD EPYC).", "r²SCAN single point with independent-particle optics, 2 runs (16 atoms, 128 k-points): 28 s (1 k-point for the optics, 60 empty bands) and 16 min (96 empty bands) on 4 vCPUs (AMD EPYC).", "Together these used 1.7 vCPU-hours."]}}